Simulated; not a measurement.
{"formula": "Sc2O3", "space_group": "Ia-3", "property": "a calculation that gave no result", "of": {"calculation": "band gap's change with temperature"}, "method": {"name": "the non-adiabatic theory of Allen, Heine and Cardona, with r²SCAN's electrons and harmonic phonons from displaced atoms in a supercell", "program": "VASP 6.6.1, and our DFT code for the ground state and the response to a field"}, "notes": ["The remaining notes are on the crystal's structure and ground state.", "The gap in r²SCAN is typically 20 to 30% too narrow, by our tests."], "caution": "The crystal's structure or ground state is in some doubt; see the notes after the results.", "structure": {"cell": {"a": 9.836}, "sites": [["Sc", "8a", 0, 0, 0], ["Sc", "24d", 0.2859, 0, 0.25], ["O", "48e", 0.0955, 0.1415, 0.6311]], "relaxed_in": "r²SCAN", "starting_structure": "a measured one from the Crystallography Open Database"}, "ground_state": {"method": "r²SCAN", "program": "our DFT code", "energy_above_hull_meV_per_atom": 0, "magnetic_order": "none"}, "notes_on_the_results": {"notes": ["It stopped with an error.", "The remaining notes are on the crystal's structure and ground state.", "Only estimates put some other structures of this formula higher, so one may still be lower. They rest partly on a stored DFT result in ABINIT's r²SCAN, shifted by a fit to the scale of our DFT code's r²SCAN, and partly on a structure that a learned potential relaxed, and DFT didn't."]}, "run_times": {"this_calculation": ["Our DFT code, r²SCAN single point (40 atoms, 3×3×3 k-mesh): 13 s on 4 vCPUs (Intel Xeon).", "Our DFT code, r²SCAN DFPT permittivity and Born charges with their ground state (40 atoms, 3×3×3 k-mesh): 2.2 min on 16 vCPUs (Intel Xeon)."]}}